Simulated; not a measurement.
{"formula": "Rb3InSi5O12(OH)2", "space_group": "Cc", "property": "electric field gradients and quadrupole couplings", "method": {"name": "r²SCAN", "program": "dft", "known_error": "In our tests on 74 crystals, 83 quadrupole couplings of various elements lay typically 10% from the measured ones, and within 25% four times in five, though small ones can be far off."}, "notes": ["The gradients are for atoms at rest. Vzz is the tensor's principal value of largest size. A coupling is the size of eQVzz/h, for the isotope's tabulated quadrupole moment Q (Stone, IAEA, INDC(NDS)-0833, 2021). A site's number counts its element's sites in the structure's order.", "Spin–orbit coupling is left out, which can move the gradients at and beside In. In our tests it moved some heavy elements' by next to nothing, and Bi's in Bi₂Se₃ by over half.", "Our tests had no ²H. Where water or a CH₃, NH₃ or NH₄ group turns, a measured coupling is an average, and can be far smaller.", "The remaining notes are on the crystal's structure and ground state.", "The gap in r²SCAN is typically 20 to 30% too narrow, by our tests."], "caution": "Some of these results are doubtful; see the notes after them.", "values": {"sites": {"Rb1": {"Vzz_1e21_V_per_m2": -8.13, "asymmetry": 0.61, "isotope": "87Rb", "quadrupole_coupling_size_MHz": 26.2, "highest_NQR_line_MHz": 13.9}, "Rb2": {"Vzz_1e21_V_per_m2": -7.7, "asymmetry": 0.53, "isotope": "87Rb", "quadrupole_coupling_size_MHz": 24.9, "highest_NQR_line_MHz": 13.0}, "Rb3": {"Vzz_1e21_V_per_m2": -3.2, "asymmetry": 0.37, "isotope": "87Rb", "quadrupole_coupling_size_MHz": 10.3, "highest_NQR_line_MHz": 5.29}, "In": {"Vzz_1e21_V_per_m2": -3.67, "asymmetry": 0.34, "Vzz_axis": "at 27° to its shortest bond (to O)", "isotope": "115In", "quadrupole_coupling_size_MHz": 68.5, "highest_NQR_line_MHz": 11.3}, "H1": {"Vzz_1e21_V_per_m2": 4.26, "asymmetry": 0.06, "isotope": "2H", "quadrupole_coupling_size_MHz": 0.294, "highest_NQR_line_MHz": 0.225}, "H2": {"Vzz_1e21_V_per_m2": 2.0, "asymmetry": 0.11, "isotope": "2H", "quadrupole_coupling_size_MHz": 0.138, "highest_NQR_line_MHz": 0.107}, "Si1": {"Vzz_1e21_V_per_m2": -3.03, "asymmetry": 0.09}, "Si2": {"Vzz_1e21_V_per_m2": -3.17, "asymmetry": 0.76}, "Si3": {"Vzz_1e21_V_per_m2": -3.15, "asymmetry": 0.24}, "Si4": {"Vzz_1e21_V_per_m2": -3.57, "asymmetry": 0.16}, "Si5": {"Vzz_1e21_V_per_m2": -3.54, "asymmetry": 0.19}, "O1": {"Vzz_1e21_V_per_m2": 6.45, "asymmetry": 0.19, "isotope": "17O", "quadrupole_coupling_size_MHz": 3.99, "highest_NQR_line_MHz": 1.19}, "O2": {"Vzz_1e21_V_per_m2": 7.59, "asymmetry": 0.22, "isotope": "17O", "quadrupole_coupling_size_MHz": 4.7, "highest_NQR_line_MHz": 1.4}, "O3": {"Vzz_1e21_V_per_m2": 8.91, "asymmetry": 0.15, "isotope": "17O", "quadrupole_coupling_size_MHz": 5.52, "highest_NQR_line_MHz": 1.65}, "O4": {"Vzz_1e21_V_per_m2": 7.37, "asymmetry": 0.43, "isotope": "17O", "quadrupole_coupling_size_MHz": 4.56, "highest_NQR_line_MHz": 1.32}, "O5": {"Vzz_1e21_V_per_m2": 8.0, "asymmetry": 0.38, "isotope": "17O", "quadrupole_coupling_size_MHz": 4.95, "highest_NQR_line_MHz": 1.45}, "O6": {"Vzz_1e21_V_per_m2": 5.98, "asymmetry": 0.52, "isotope": "17O", "quadrupole_coupling_size_MHz": 3.7, "highest_NQR_line_MHz": 1.06}, "O7": {"Vzz_1e21_V_per_m2": 11.8, "asymmetry": 0.86, "isotope": "17O", "quadrupole_coupling_size_MHz": 7.33, "highest_NQR_line_MHz": 1.98}, "O8": {"Vzz_1e21_V_per_m2": 6.8, "asymmetry": 0.1, "isotope": "17O", "quadrupole_coupling_size_MHz": 4.21, "highest_NQR_line_MHz": 1.26}, "O9": {"Vzz_1e21_V_per_m2": 6.43, "asymmetry": 0.23, "isotope": "17O", "quadrupole_coupling_size_MHz": 3.98, "highest_NQR_line_MHz": 1.18}, "O10": {"Vzz_1e21_V_per_m2": 7.84, "asymmetry": 0.35, "isotope": "17O", "quadrupole_coupling_size_MHz": 4.85, "highest_NQR_line_MHz": 1.42}, "O11": {"Vzz_1e21_V_per_m2": 9.2, "asymmetry": 0.65, "isotope": "17O", "quadrupole_coupling_size_MHz": 5.69, "highest_NQR_line_MHz": 1.6}, "O12": {"Vzz_1e21_V_per_m2": 9.27, "asymmetry": 0.1, "isotope": "17O", "quadrupole_coupling_size_MHz": 5.74, "highest_NQR_line_MHz": 1.72}, "O13": {"Vzz_1e21_V_per_m2": 7.63, "asymmetry": 0.51, "isotope": "17O", "quadrupole_coupling_size_MHz": 4.73, "highest_NQR_line_MHz": 1.35}, "O14": {"Vzz_1e21_V_per_m2": 6.12, "asymmetry": 0.45, "isotope": "17O", "quadrupole_coupling_size_MHz": 3.79, "highest_NQR_line_MHz": 1.1}}}, "structure": {"cell": {"a": 9.098, "b": 11.565, "c": 13.94, "beta": 102.86}, "sites": [["Rb", "4a", 0, 0.0039, 0], ["Rb", "4a", 0.0229, 0.2289, 0.266], ["Rb", "4a", 0.0569, 0.2212, 0.7362], ["In", "4a", 0.2491, 0.2478, 0.5277], ["H", "4a", 0.156, 0.4316, 0.4197], ["H", "4a", 0.2933, 0.421, 0.3281], ["Si", "4a", 0.1058, 0.327, 0.0088], ["Si", "4a", 0.2181, 0.4979, 0.1749], ["Si", "4a", 0.3487, 0.0463, 0.3727], ["Si", "4a", 0.362, 0.1759, 0.9818], ["Si", "4a", 0.3679, 0.0025, 0.1633], ["O", "4a", 0.0062, 0.2439, 0.5073], ["O", "4a", 0.0216, 0.4171, 0.9239], ["O", "4a", 0.0498, 0.4828, 0.1981], ["O", "4a", 0.2066, 0.2503, 0.9492], ["O", "4a", 0.2281, 0.4006, 0.0901], ["O", "4a", 0.2268, 0.1107, 0.4183], ["O", "4a", 0.2301, 0.3741, 0.4131], ["O", "4a", 0.2557, 0.3757, 0.6431], ["O", "4a", 0.2713, 0.1124, 0.6389], ["O", "4a", 0.3198, 0.0728, 0.2544], ["O", "4a", 0.3393, 0.4578, 0.2748], ["O", "4a", 0.3394, 0.0949, 0.0731], ["O", "4a", 0.3507, 0.0949, 0.8837], ["O", "4a", 0.4924, 0.2495, 0.5533]], "relaxed_in": "r²SCAN", "starting_structure": "a measured one from the Crystallography Open Database"}, "ground_state": {"method": "r²SCAN", "program": "dft", "energy_above_hull_meV_per_atom": 0, "magnetic_order": "none"}, "notes_on_the_results": {"notes": ["By Löwdin's projections, In's p orbital along the axis of Vzz holds 0.39 electrons, and the two across it 0.40 each on average. These counts move charge from anions to cations, so they compare only between sites with like neighbours, and to about 0.03 electron. In our tests an imbalance of under 0.2 electron followed the gradient poorly.", "Where the asymmetry is near 1, Vzz's sign and axis say little."]}, "run_times": {"this_property": ["r²SCAN single point with electric field gradients (50 atoms, 75 k-points): 41 s on 16 vCPUs (AMD EPYC).", "r²SCAN single point (50 atoms, 75 k-points): 1.7 min on 16 vCPUs (Intel Xeon).", "Together these used 39 vCPU-minutes."]}}